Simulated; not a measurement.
{"formula": "YMn2P2", "space_group": "I4/mmm", "property": "orbital make-up of the electronic states", "method": {"name": "r²SCAN, with Löwdin's projections of the states", "program": "our DFT code", "known_error": "In our tests on 61 crystals, our DFT code and VASP agreed within 0.05 eV on a centre and 1 point on a share nine times in ten, but another choice of orbitals often changes a share by 10 to 60% of itself, and typically moves a centre by 0.1 eV, or by 0.3 for an early metal's d and 0.7 for a metal's p."}, "notes": ["Our DFT code projects the states on free atoms' orbitals, made orthogonal by Löwdin's method, and our own script averages over energy, so counts and shares are approximate.", "A shell's centre is the mean energy of the middle 80% of its filled states, over all its element's atoms, and its marks are the means around their 10% and 90% points. Its count includes its share of the bonds, so a formally empty shell has one too.", "Energies are from the Fermi level, and states are counted down to −12 eV, or −17 for Y 4d and P 3p. A shell may have gaps between its marks, so its centre is a mean and needn't be a level. Weight in a distant band can pull a mark far out, and the centre too.", "Densities of states are of both spins, and are converged to about 5%, except beside narrow peaks and in dips. Those at the Fermi level are averaged over about 0.1 eV, so beside a steep edge they take in its tail.", "The rest of the states lies in shells that aren't named, such as most elements' outer s, or in no orbital, as between the atoms. Most metals' empty p shells aren't projected on, so their neighbours' counts and shares take in part of that weight.", "The d shell of Y is wide enough to take in part of the neighbours' states, so its weight in the filled states and at the Fermi level can be too high.", "The remaining notes are on the crystal's structure and ground state.", "A non-collinear magnetic order, of which none was calculated, may be lower.", "r²SCAN can give a metal moments that are too large, or that the real one lacks, and can choose the wrong order."], "caution": "The crystal's structure or ground state is in some doubt; see the notes after the results.", "values": {"filled_shells": {"Y 4d": {"electrons_per_atom": 2.2, "centre_eV": null, "lower_mark_eV": null, "upper_mark_eV": -0.5}, "Mn 3d": {"electrons_per_atom": 5.8, "centre_eV": -2.73, "lower_mark_eV": -5.1, "upper_mark_eV": -0.8}, "P 3p": {"electrons_per_atom": 3.9, "centre_eV": -4.42, "lower_mark_eV": -6.2, "upper_mark_eV": -1.5}}, "states_at_the_fermi_level_per_eV_per_atom": 0.54, "mean_states_per_eV_per_atom_in_ranges_from_the_fermi_level": {"−1.5 to 0 eV": 0.61, "−0.3 to 0 eV": 0.56, "0 to 0.3 eV": 0.41, "0 to 1.5 eV": 0.64}, "shares_at_the_fermi_level_percent": {"Mn 3d": 52, "P 3p": 21, "Y 4d": 18, "the rest": 9}, "states_at_the_fermi_level_per_eV_per_atom_of_its_element": {"Y 4d": 0.48, "Mn 3d": 0.7, "P 3p": 0.29}}, "structure": {"cell": {"a": 3.79, "c": 11.211}, "sites": [["Y", "2a", 0, 0, 0], ["Mn", "4d", 0, 0.5, 0.25], ["P", "4e", 0, 0, 0.3736]], "relaxed_in": "r²SCAN", "starting_structure": "a calculated one from the Alexandria database"}, "ground_state": {"method": "r²SCAN", "program": "our DFT code", "energy_above_hull_meV_per_atom": 152, "magnetic_order": "antiferromagnetic"}, "notes_on_the_results": {"notes": ["Part of Y 4d lies far down, among the s bands, which pull its lower mark down to −9.6 eV, and can pull its centre too, which comes out at −3.31 eV, so neither is given as a value.", "Within 1.5 eV of the Fermi level the density of states, per eV and atom and averaged over about 0.1 eV, is highest (0.86) at −1.40 eV. Within 1.5 eV of the Fermi level it is lowest (0.36) at +0.15 eV.", "The remaining notes are on the crystal's structure and ground state.", "In its magnetic order, a distortion strains the crystal by up to 2.6% and shifts atoms by up to 0.06 Å, which is averaged out in the structure that is given."]}, "run_times": {"this_property": ["Our DFT code, r²SCAN single point with density of states (10 atoms, 500 k-points, 2,916-point k-mesh for the density of states, spin-polarised): 60 s on 16 vCPUs (AMD EPYC)."]}}